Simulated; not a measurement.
{"formula": "Ba4AsPBr2", "space_group": "P2/m", "property": "electric field gradients and quadrupole couplings", "method": {"name": "r²SCAN+rVV10", "program": "dft", "known_error": "In our tests on 74 crystals, 83 quadrupole couplings of various elements lay typically 10% from the measured ones, and within 25% four times in five, though small ones can be far off."}, "notes": ["The gradients are for atoms at rest. Vzz is the tensor's principal value of largest size. A coupling is the size of eQVzz/h, for the isotope's tabulated quadrupole moment Q (Stone, IAEA, INDC(NDS)-0833, 2021). A site's number counts its element's sites in the structure's order.", "The remaining notes are on the crystal's structure and ground state.", "The gap in r²SCAN+rVV10 is typically 20 to 30% too narrow, by our tests."], "structure": {"cell": {"a": 8.172, "b": 4.717, "c": 8.235, "beta": 109.32}, "sites": [["Ba", "2m", 0.2642, 0, 0.783], ["Ba", "2n", 0.2429, 0.5, 0.2185], ["As", "1a", 0, 0, 0], ["P", "1e", 0.5, 0.5, 0], ["Br", "1f", 0, 0.5, 0.5], ["Br", "1g", 0.5, 0, 0.5]], "relaxed_in": "r²SCAN+rVV10", "starting_structure": "a calculated one from the Alexandria database"}, "values": {"sites": {"Ba1": {"Vzz_1e21_V_per_m2": 4.26, "asymmetry": 0.11, "isotope": "137Ba", "quadrupole_coupling_size_MHz": 24.3, "highest_NQR_line_MHz": 12.2}, "Ba2": {"Vzz_1e21_V_per_m2": 4.16, "asymmetry": 0.11, "isotope": "137Ba", "quadrupole_coupling_size_MHz": 23.8, "highest_NQR_line_MHz": 11.9}, "As": {"Vzz_1e21_V_per_m2": 3.24, "asymmetry": 0.1, "isotope": "75As", "quadrupole_coupling_size_MHz": 24.4, "highest_NQR_line_MHz": 12.2}, "P": {"Vzz_1e21_V_per_m2": 1.3, "asymmetry": 0.11}, "Br1": {"Vzz_1e21_V_per_m2": -2.29, "asymmetry": 0.24, "Vzz_axis": "at 48° to its shortest bond (to Ba)", "isotope": "79Br", "quadrupole_coupling_size_MHz": 17.1, "highest_NQR_line_MHz": 8.62}, "Br2": {"Vzz_1e21_V_per_m2": -1.92, "asymmetry": 0.26, "Vzz_axis": "at 49° to its shortest bond (to Ba)", "isotope": "79Br", "quadrupole_coupling_size_MHz": 14.3, "highest_NQR_line_MHz": 7.23}}}, "ground_state": {"method": "r²SCAN+rVV10", "program": "dft", "energy_above_hull_meV_per_atom": 1, "magnetic_order": "none"}, "notes_on_the_results": {"notes": ["By Löwdin's projections, Br1's p orbital along the axis of Vzz holds 1.81 electrons, and the two across it 1.81 each on average; Br2's p orbital along the axis of Vzz holds 1.80 electrons, and the two across it 1.81 each on average. These counts move charge from anions to cations, so they compare only between sites with like neighbours, and to about 0.03 electron. In our tests an imbalance of under 0.2 electron followed the gradient poorly."]}, "run_times": {"this_property": ["r²SCAN+rVV10 single point with electric field gradients (8 atoms, 120 k-points): 21 s on 4 vCPUs (Intel Xeon).", "r²SCAN+rVV10 single point (8 atoms, 120 k-points): 36 s on 4 vCPUs (Intel Xeon).", "Together these used 3.8 vCPU-minutes."]}}